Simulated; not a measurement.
{"formula": "Fr2AgAlCl6", "space_group": "Fm-3m", "property": "spin–orbit splittings at the band edges", "method": {"name": "r²SCAN with spin–orbit coupling", "program": "dft", "known_error": "In our tests on 11 semiconductors with no atom heavier than tellurium, r²SCAN's split-off energies were typically 5% under the measured ones (in Carrier and Wei, arXiv:cond-mat/0403409), while its gaps are usually too narrow, and its spin splittings have had only one test against measurement (Sakano et al., arXiv:1205.3005)."}, "notes": ["The bands, and so the gap, were made self-consistent with spin–orbit coupling, with no atom moved.", "The crystal has an inversion, which with time reversal keeps every level twofold, so no band's spins are split.", "The remaining notes are on the crystal's structure and ground state.", "Nearly all the compounds of Fr from which the hull is built are copies of like elements' compounds, so a missing competing phase is likelier than usual.", "r²SCAN+rVV10 puts Cu's and Ag's filled d levels too high, so such a compound's gap is typically 1 to 2 eV too narrow, and can close."], "values": {"r²SCAN_gap_without_the_coupling_eV": 2.87, "r²SCAN_gap_with_the_coupling_eV": 2.85, "valence_top_at": "Γ", "conduction_bottom_at": "Γ", "valence_spin_splitting_meV": 0, "valence_spin_splitting_coefficient_α_eV_Å": 0, "conduction_spin_splitting_meV": 0, "conduction_spin_splitting_coefficient_α_eV_Å": 0}, "structure": {"cell": {"a": 10.221}, "sites": [["Fr", "8c", 0.25, 0.25, 0.25], ["Ag", "4a", 0, 0, 0], ["Al", "4b", 0.5, 0.5, 0.5], ["Cl", "24e", 0.27, 0, 0]], "relaxed_in": "r²SCAN+rVV10", "starting_structure": "a guess, made by putting other elements into another crystal's structure, with its cell estimated from like compounds, by learned potentials and a fit to DFT's volumes"}, "ground_state": {"method": "r²SCAN+rVV10", "program": "dft", "energy_above_hull_meV_per_atom": 12, "magnetic_order": "none"}, "notes_on_the_results": {"notes": ["Without the coupling, neither edge is a threefold level that lies clear of the other bands, so no split-off energy is given."]}, "run_times": {"this_property": ["r²SCAN single point, 2 runs (10 atoms): 3 s (4×4×4 k-mesh) and 10 s (5×5×5 k-mesh) on 4 vCPUs.", "r²SCAN single point with band energies, 2 runs (10 atoms, 4×4×4 k-mesh): 14 s (bands at 2 k-points) and 20 s (bands at 20 k-points) on 4 vCPUs (Intel Xeon).", "r²SCAN+SOC single point with band energies (10 atoms, 4×4×4 k-mesh, with a search for the band edges over many further k-points): 64 s on 16 vCPUs (Intel Xeon).", "Together these used 20 vCPU-minutes."]}}